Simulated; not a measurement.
{"formula": "BaAg2GeSe2S2", "space_group": "C2", "property": "effective masses", "method": {"name": "r²SCAN+rVV10 without spin–orbit coupling or phonons, as the bare bands' conductivity masses, averaged over each edge's carriers at 300 K", "program": "The DFT code and BoltzTraP2 26.3.1"}, "notes": ["A carrier's mass is the harmonic mean over directions.", "The distance to the next band is the least at one k-point, among the states within 0.1 eV of the edge.", "Coordinates of k are in the reciprocal axes of the conventional cell.", "The remaining notes are on the crystal's structure and ground state.", "r²SCAN+rVV10 puts Cu's and Ag's filled d levels too high, so such a compound's gap is typically 0.6 to 1.1 eV too narrow, and can close."], "caution": "Some of these results are doubtful; see the notes after them.", "values": {"electron_mass_mₑ": 0.37, "electron_masses_by_direction_mₑ": {"along c": 0.32, "along b": 0.41, "normal to the bc plane": 0.41}, "electron_density_of_states_mass_mₑ": 0.55, "effective_density_of_conduction_states_at_300_K_per_cm3": 1e+19, "conduction_bottom_at": "Γ", "distance_to_the_next_conduction_band_eV": 1.51, "hole_mass_mₑ": 0.43, "hole_masses_by_direction_mₑ": {"at 2° from c": 0.35, "along b": 0.38, "at 2° from the normal to the bc plane": 0.68}, "hole_density_of_states_mass_mₑ": 0.44, "effective_density_of_valence_states_at_300_K_per_cm3": 7.2e+18, "valence_top_at": "zone-boundary point k = (1, 0, 0)", "distance_to_the_next_valence_band_eV": 1.61}, "structure": {"cell": {"a": 10.651, "b": 7.109, "c": 6.9, "beta": 130.51}, "sites": [["Ag", "4c", 0.1905, 0, 0.1749], ["Ba", "2a", 0, 0.4958, 0], ["Ge", "2b", 0, 0.0167, 0.5], ["Se", "4c", 0.1592, 0.8143, 0.4641], ["S", "4c", 0.16, 0.1948, 0.8474]], "relaxed_in": "r²SCAN+rVV10", "starting_structure": "a calculated one from the Open Quantum Materials Database"}, "ground_state": {"method": "r²SCAN+rVV10", "program": "dft", "energy_above_hull_meV_per_atom": 4, "magnetic_order": "none"}, "notes_on_the_results": {"notes": ["The conduction band comes within 0.02 eV of its bottom at the zone-boundary point k = (1, 0, 0) too.", "HSE06 puts a band edge in another valley, so the masses may differ from these.", "The gap of these bands, 0.72 eV, is well under HSE06's with spin–orbit coupling, 1.27, so their edges may be other states than the real ones, or have other shapes."], "on_the_method": {"known_error": "These bands' gap is far from HSE06's, which our tests don't cover, and a light band's mass can then be off by a factor of two or more."}}, "run_times": {"this_property": ["r²SCAN+rVV10 single point with band energies, 6 runs (8 atoms, 5×5×5 k-mesh): from 13 s (bands at 320 k-points) to 21 s (bands at 257 k-points) on 16 vCPUs (AMD EPYC), summing to 98 s.", "BoltzTraP2, band interpolation and Boltzmann transport (8 atoms, 2 bands, 560 irreducible k-points): 22 s on 4 vCPUs (AMD EPYC).", "Together these used 28 vCPU-minutes."]}}